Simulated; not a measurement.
{"formula": "Co3S4", "space_group": "Fd-3m", "property": "phonon spectrum", "method": {"name": "harmonic phonons by finite displacements in r²SCAN", "program": "The DFT code for the forces and phonopy 4.13 for the interpolation, with our own scripts for the force constants and sums", "known_error": "In our tests of r²SCAN on magnetic insulators, mostly with a U, the highest optical frequency at Γ, without any longitudinal shift, was typically 1% from the measured one and at worst 35% (17 crystals), and the entropy, which lacks the spins' part, up to 22% too low (4)."}, "notes": ["The force constants are from frozen waves at 3 distinct wavevectors, on a superlattice that is at least 13 Å across.", "The LO–TO splitting is from Born charges and ε∞ found by perturbation theory with PBEsol+U, on the crystal as relaxed in PBEsol+U, with a U of 3.32 eV on Co, so the longitudinal modes and the highest frequency are less sure than the rest.", "The sums over the modes are given whether or not the crystal survives to each temperature, and leave out anharmonicity, thermal expansion and the spins' part.", "An instability between the calculated wavevectors could be missed, as could a weak one to a uniform strain.", "The Debye temperature is that of a Debye spectrum with the same mean frequency, and can lie far from the usual one, which rests on the sound waves.", "The dispersion's lines are in the reciprocal axes of the conventional cell, and run from Γ up to the wave that doubles the primitive cell. A point with * is interpolated, which is least sure for the lowest branches, and can make a real mode imaginary. At ζ = 0 the longitudinal modes have their shift for that direction.", "The remaining notes are on the crystal's structure and ground state.", "r²SCAN's large moments can open a gap in a chalcogenide or pnictide of Fe, Co or Ni that is really a metal, as FeSe is, though a real gap may also be over twice as wide.", "r²SCAN can choose the wrong magnetic order, or give one to a crystal that really has none."], "structure": {"origin_choice": 2, "cell": {"a": 9.446}, "sites": [["Co", "8a", 0.125, 0.125, 0.125], ["Co", "16d", 0.5, 0.5, 0.5], ["S", "32e", 0.2618, 0.2618, 0.2618]], "relaxed_in": "r²SCAN", "starting_structure": "a measured one from the Crystallography Open Database"}, "values": {"has_imaginary_modes": false, "highest_frequency_cm-1": 405, "optical_frequencies_at_gamma_cm-1": [156, 156, 156, 166, 166, 166, 168, 168, 168, 260, 260, 269, 269, 269, 269, 269, 269, 285, 285, 322, 338, 338, 338, 339, 339, 339, 345, 345, 367, 367, 367, 370, 373, 373, 373, 376, 376, 376, 392], "frequencies_at_zone_boundary_cm-1": {"L": [91, 91, 121, 121, 160, 161, 161, 167, 179, 180, 206, 213, 213, 221, 221, 261, 261, 278, 278, 288, 290, 307, 307, 312, 312, 316, 329, 339, 339, 341, 341, 345, 369, 369, 373, 373, 373, 373, 374, 376, 387, 405], "X": [113, 113, 130, 130, 162, 162, 170, 170, 196, 196, 202, 202, 214, 214, 222, 222, 260, 260, 289, 289, 306, 306, 310, 310, 311, 311, 333, 333, 341, 341, 354, 354, 359, 359, 369, 369, 371, 371, 376, 376, 400, 400]}, "dispersion_cm-1": {"(ζ, 0, 0)": {"ζ = 0": [0, 0, 0, 156, 156, 156, 166, 166, 168, 168, 168, 168, 260, 260, 269, 269, 269, 269, 269, 269, 285, 285, 322, 338, 338, 338, 339, 339, 339, 345, 345, 367, 367, 368, 370, 373, 373, 373, 377, 377, 378, 392], "ζ = 1/2*": [67, 67, 104, 150, 150, 155, 162, 162, 178, 180, 180, 183, 242, 250, 250, 250, 255, 279, 281, 281, 288, 293, 297, 330, 331, 331, 336, 338, 338, 339, 346, 359, 363, 363, 368, 373, 373, 373, 377, 377, 389, 400], "ζ = 1": [113, 113, 130, 130, 162, 162, 170, 170, 196, 196, 202, 202, 214, 214, 222, 222, 260, 260, 289, 289, 306, 306, 310, 310, 311, 311, 333, 333, 341, 341, 354, 354, 359, 359, 369, 369, 371, 371, 376, 376, 400, 400]}, "(ζ, ζ, 0)": {"ζ = 0": [0, 0, 0, 156, 156, 156, 166, 166, 168, 168, 168, 168, 260, 260, 269, 269, 269, 269, 269, 269, 285, 285, 322, 338, 338, 338, 339, 339, 339, 345, 345, 367, 367, 368, 370, 373, 373, 373, 377, 377, 378, 392], "ζ = 1/2*": [85, 96, 129, 138, 154, 158, 160, 168, 173, 178, 181, 210, 221, 236, 247, 248, 248, 278, 280, 286, 292, 293, 305, 314, 321, 327, 335, 337, 337, 338, 341, 354, 360, 368, 371, 371, 373, 374, 374, 375, 392, 403], "ζ = 1": [113, 113, 130, 130, 162, 162, 170, 170, 196, 196, 202, 202, 214, 214, 222, 222, 260, 260, 289, 289, 306, 306, 310, 310, 311, 311, 333, 333, 341, 341, 354, 354, 359, 359, 369, 369, 371, 371, 376, 376, 400, 400]}, "(ζ, ζ, ζ)": {"ζ = 0": [0, 0, 0, 156, 156, 156, 166, 166, 168, 168, 168, 168, 260, 260, 269, 269, 269, 269, 269, 269, 285, 285, 322, 338, 338, 338, 339, 339, 339, 345, 345, 367, 367, 368, 370, 373, 373, 373, 377, 377, 378, 392], "ζ = 1/4*": [52, 52, 97, 145, 145, 163, 163, 163, 164, 177, 184, 184, 247, 247, 249, 263, 263, 275, 275, 276, 291, 291, 304, 329, 331, 331, 338, 340, 340, 341, 341, 352, 368, 368, 371, 374, 374, 375, 375, 376, 385, 400], "ζ = 1/2": [91, 91, 121, 121, 160, 161, 161, 167, 179, 180, 206, 213, 213, 221, 221, 261, 261, 278, 278, 288, 290, 307, 307, 312, 312, 316, 329, 339, 339, 341, 341, 345, 369, 369, 373, 373, 373, 373, 374, 376, 387, 405]}}, "density_of_states": {"bin_width_cm-1": 25, "percent_of_modes": [0, 0, 1, 2, 3, 4, 11, 6, 5, 6, 5, 10, 8, 14, 18, 6, 2]}, "mean_frequency_cm-1": 275, "mean_frequency_by_element_cm-1": {"Co": 235, "S": 304}, "debye_temperature_of_the_mean_frequency_K": 527, "widest_gap_cm-1": 0, "zero_point_energy_meV_per_atom": 51.1, "vibrational_free_energy_meV_per_atom": {"50 K": 51, "100 K": 50, "200 K": 40, "298 K": 22, "600 K": -73, "1000 K": -257}, "vibrational_entropy_J_per_K_mol_atoms": {"50 K": 0.8, "100 K": 4.3, "200 K": 13.7, "298 K": 21.6, "600 K": 37.6, "1000 K": 50.1}, "isochoric_heat_capacity_J_per_K_mol_atoms": {"50 K": 2.2, "100 K": 8.8, "200 K": 18.0, "298 K": 21.4, "600 K": 24.0, "1000 K": 24.6}, "isochoric_specific_heat_at_298_K_J_per_g_K": 0.49, "mean_on_site_force_constant_N_per_m": {"Co": 218, "S": 187}, "rms_displacement_along_one_axis_at_298_K_Å": {"Co": 0.066, "S": 0.069}, "rms_displacement_along_one_axis_at_0_K_Å": {"Co": 0.038, "S": 0.045}}, "measured": ["Measured on Co3S4 (cubic thiospinel, Fd-3m): highest zone-centre phonon 389 cm⁻¹ (film, Raman spectroscopy).", "Measured: standard entropy 184.1 J/(mol K) (cubic, 298 K).", "Measured: standard entropy 184.6 J/(mol K) (298 K).", "Measured: standard entropy 26.37 J/(K·mol of atoms) (298 K)."], "ground_state": {"method": "r²SCAN", "program": "dft", "energy_above_hull_meV_per_atom": 0, "magnetic_order": "antiferromagnetic"}, "notes_on_the_results": {"notes": ["The optical frequencies at Γ are without the shift of the longitudinal modes, which takes none above the highest.", "The zone's boundary is listed only where a wave doubles the cell. The softest mode there has 56% of its kinetic energy on Co and 44% on S, and moves the atoms mostly across the wavevector.", "The spectrum has no gap wider than 6 cm⁻¹.", "The forces are those of its calculated antiferromagnetic order at 0 K."]}, "run_times": {"this_property": ["r²SCAN single point (14 atoms, 6×6×6 k-mesh, spin-polarised): 47 s on 4 vCPUs (AMD EPYC).", "r²SCAN single point, 14 runs (spin-polarised): from 30 s (14 atoms, 6×6×6 k-mesh) to 96 s (28 atoms, 108 k-points) on 16 vCPUs (AMD EPYC), summing to 16 min.", "PBEsol+U single point, 5 runs (14 atoms, spin-polarised): from 10 s (3×3×3 k-mesh, light settings) to 24 s (6×6×6 k-mesh) on 4 vCPUs (AMD EPYC), summing to 70 s.", "PBEsol+U search for the lowest filling of the orbitals, 2 runs (14 atoms, 16 k-points, spin-polarised, light settings): 6 to 17 s each on 4 vCPUs (AMD EPYC).", "PBEsol+U relaxation (14 atoms, 5×5×5 k-mesh, spin-polarised, 4 steps): 30 s on 4 vCPUs (AMD EPYC).", "PBEsol+U single point with band energies, 3 runs (14 atoms, 6×6×6 k-mesh, spin-polarised): from 32 s (bands at 11 k-points) to 42 s (bands at 30 k-points) on 4 vCPUs (AMD EPYC), summing to 1.9 min.", "PBEsol+U DFPT permittivity and Born charges with their ground state (14 atoms, 5×5×5 k-mesh, 10×10×10 k-mesh for the field's response in a reduced basis, spin-polarised): 3.4 min on 16 vCPUs (AMD EPYC).", "phonopy, phonon spectrum and thermal properties from given force constants (14 atoms): 5 s on 4 vCPUs (Intel Xeon).", "phonopy, phonon density of states from given force constants (14 atoms): 3 s on 4 vCPUs (Intel Xeon).", "phonopy, phonon dispersion from given force constants (14 atoms): 3 s on 4 vCPUs (Intel Xeon).", "Together these used 5.6 vCPU-hours."]}}